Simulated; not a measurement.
{"formula": "Cs4US4", "space_group": "I-42m", "property": "magnetic ground state among collinear orders", "method": {"name": "r²SCAN+rVV10", "program": "dft", "known_error": "On compounds of Ce, Yb and the actinides in our tests, it told rightly whether a magnet has a net moment or is an antiferromagnet in 29 of 41, and gave moments to 30 of 43 that have no magnetic order. Its competing phases and elements may have used any of our builds. Put on one zero, their energies agreed within 0.13 meV per atom in nine of ten, but about one magnetic run in fifty ended in another state."}, "notes": ["The moments are spins alone, and a site's is that within a sphere whose radius is about 0.4 of its atom's shortest bond.", "The values with spin–orbit coupling rest on a further run, with no atom moved and the spins started along c. All the others leave it out. A small change in an actinide's spin doesn't show that the coupling matters little.", "A partly filled 5f shell has several states in r²SCAN, and a calculation can end in one that is up to 0.1 eV per atom above the lowest, with another gap and another ranking of the magnetic orders.", "The moments on uranium are the spins alone, without the orbital moment, which opposes the spin and is usually as large or larger. The real moments on uranium, and their order, may be quite different, or they may vanish.", "r²SCAN puts the filled 5f levels of uranium too high and the empty ones too low, so the real gap may be much wider than r²SCAN's.", "With spin–orbit coupling a gap in r²SCAN+rVV10 is usually too narrow, so it needn't be nearer the real one than the gap without."], "caution": "Some of these results are doubtful; see the notes after them.", "structure": {"cell": {"a": 7.108, "c": 14.096}, "sites": [["Cs", "8i", 0.1933, 0.1933, 0.355], ["U", "2a", 0, 0, 0], ["S", "8i", 0.2045, 0.2045, 0.1085]], "relaxed_in": "r²SCAN+rVV10", "starting_structure": "a calculated one from the Alexandria database"}, "values": {"magnetic_order": "ferromagnetic", "kind_of_order_is_decided_in_this_method": false, "net_moment_μB_per_formula_unit": 2.0, "magnetisation_T": 0.065, "site_moments_μB": {"U": 1.73, "S": -0.03}, "with_spin_orbit": {"sizes_of_spin_moments_μB": {"U": 1.64}, "net_spin_moment_μB_per_formula_unit": 1.92}, "without_it_on_the_same_k_points": {"sizes_of_spin_moments_μB": {"U": 1.73}, "net_spin_moment_μB_per_formula_unit": 2.0}, "list_of_orders_from_another_structure_or_filling": [{"order": "parallel spins", "energy_meV_per_magnetic_atom": 0}, {"order": "spins opposed in none of the U–U pairs at 7.11 Å and all at 8.65 Å", "energy_meV_per_magnetic_atom": 0.1}, {"order": "spins opposed in all of the U–U pairs at 7.11 Å and all at 8.65 Å", "energy_meV_per_magnetic_atom": 0.2}, {"order": "spins opposed in all of the U–U pairs at 7.11 Å and none at 8.65 Å", "energy_meV_per_magnetic_atom": 2.2}]}, "ground_state": {"method": "r²SCAN+rVV10", "program": "dft", "energy_above_hull_meV_per_atom": 73}, "notes_on_the_results": {"notes": ["By their coarse meshes of k-points, the list's energies can be several meV off.", "The runs in the list of orders had another structure, spin state or filling of the orbitals than the ground state, so their energies don't measure the coupling of its spins.", "The magnetic order is undecided, since the lowest states are too close to rank with confidence. One of them has opposed spins and no net moment, and the values are for another.", "This is the lowest state found from 11 collinear starts. The list's distances and energies, per U, are from rougher runs with fewer k-points, on one structure close to the final one. With the two compared states relaxed and with the full k-points, the best other state lies 0.2 meV per U higher.", "Parallel spins gain 236 meV per U on leaving the crystal's symmetry, under which the electrons share a degenerate level's orbitals equally. That comes from filling some of those orbitals rather than others, together with the distortion, and mostly from the filling if the atoms hardly move.", "Spin–orbit coupling, which the search of orders leaves out, splits an f shell's levels by itself, so the real crystal may gain nothing by distorting."]}}